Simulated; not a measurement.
{"formula": "Nb4ZnC3", "space_group": "P6_3/mmc", "property": "electric field gradients and quadrupole couplings", "method": {"name": "r²SCAN", "program": "dft", "known_error": "In our tests on 74 crystals, 83 quadrupole couplings of various elements lay typically 10% from the measured ones, and within 25% four times in five, though small ones can be far off."}, "notes": ["The gradients are for atoms at rest. Vzz is the tensor's principal value of largest size. A coupling is the size of eQVzz/h, for the isotope's tabulated quadrupole moment Q (Stone, IAEA, INDC(NDS)-0833, 2021). A site's number counts its element's sites in the structure's order."], "caution": "Some of these results are doubtful; see the notes after them.", "values": {"sites": {"Nb1": {"Vzz_1e21_V_per_m2": 3.93, "asymmetry": 0.0, "Vzz_axis": "along c", "isotope": "93Nb", "quadrupole_coupling_size_MHz": 30.4, "highest_NQR_line_MHz": 5.07}, "Nb2": {"Vzz_1e21_V_per_m2": -1.65, "asymmetry": 0.0, "Vzz_axis": "along c", "isotope": "93Nb", "quadrupole_coupling_size_MHz": 12.8, "highest_NQR_line_MHz": 2.13}, "Zn": {"Vzz_1e21_V_per_m2": -6.51, "asymmetry": 0.0, "isotope": "67Zn", "quadrupole_coupling_size_MHz": 19.2, "highest_NQR_line_MHz": 5.77}, "C1": {"Vzz_1e21_V_per_m2": -0.38, "asymmetry": 0.0}, "C2": {"Vzz_1e21_V_per_m2": 0.2, "asymmetry": 0.0}}}, "structure": {"cell": {"a": 3.147, "c": 24.011}, "sites": [["Nb", "4e", 0, 0, 0.1586], ["Nb", "4f", "1/3", "2/3", 0.0557], ["Zn", "2c", "1/3", "2/3", 0.25], ["C", "2a", 0, 0, 0], ["C", "4f", "1/3", "2/3", 0.6102]], "relaxed_in": "r²SCAN", "starting_structure": "a calculated one from the Open Quantum Materials Database"}, "ground_state": {"method": "r²SCAN", "program": "dft", "energy_above_hull_meV_per_atom": 42, "magnetic_order": "none"}, "notes_on_the_results": {"notes": ["By Löwdin's projections, Nb1's d orbitals hold 4.30 electrons, and dxy + dx²−y² − (dxz + dyz)/2 − dz² is −0.15, with z along the axis of Vzz; Nb2's d orbitals hold 3.93 electrons, and dxy + dx²−y² − (dxz + dyz)/2 − dz² is −0.02, with z along the axis of Vzz. These counts move charge from anions to cations, so they compare only between sites with like neighbours, and to about 0.03 electron. A positive imbalance makes Vzz more positive, but uneven p orbitals, which aren't counted, often outweigh it.", "At Zn, C1 and C2, a coarser mesh of k-points may change the gradient by up to a quarter, or by 0.04 × 10²¹ V/m² where it is small."]}, "run_times": {"this_property": ["r²SCAN single point with electric field gradients (16 atoms, 1,200 k-points): 12 s on 16 vCPUs (Intel Xeon).", "r²SCAN single point with electric field gradients (16 atoms, 512 k-points): 32 s on 4 vCPUs (Intel Xeon).", "r²SCAN single point (16 atoms, 512 k-points): 50 s on 4 vCPUs (Intel Xeon).", "Together these used 8.7 vCPU-minutes."]}}